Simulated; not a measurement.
{"formula": "ScMg2", "space_group": "C2/m", "property": "relaxed structure and formation energy", "method": {"name": "r²SCAN", "program": "dft", "known_error": "On alloys and other crystals with few anions or none in our tests, it missed measured formation enthalpies by 0.05 eV per atom and volumes by 1.5% on average. Its competing phases and elements may have used any of our builds. Put on one zero, their energies agreed within 0.13 meV per atom in nine of ten, but about one magnetic run in fifty ended in another state."}, "notes": ["A learned potential took the relaxation's first steps, and DFT finished it. No distortion of lower symmetry was looked for, except any that an order of spins or orbitals brings, so the crystal may be unstable against one.", "The hull is built from a list of measured and predicted phases of these elements, in the same method. Most of those were relaxed by a learned potential and then loosely by DFT, which in a few left the potential's cell as it was.", "In our tests the cohesive energies of 22 transition metals missed by 0.4 eV per atom on average, and a compound carries its elements' errors in proportion.", "The states at the Fermi level are averaged over about 0.1 eV.", "A label such as Mg1 counts that element's sites, in the structure's order.", "The formation energy is relative to hcp Sc (ferromagnetic in r²SCAN, unlike the real metal; the moments lower that metal by about 40 meV per Sc atom) and hcp Mg.", "The relaxed crystal is itself among the listed phases, one from the Materials Project.", "r²SCAN can give a metal moments that are too large, or that the real one lacks, and can choose the wrong order."], "values": {"formation_energy_eV_per_atom": -0.019, "energy_above_hull_meV_per_atom": 16, "cohesive_energy_eV_per_atom": 2.5, "band_gap_eV": 0.0, "states_at_fermi_level_per_eV_per_atom": 0.6, "unenhanced_sommerfeld_coefficient_mJ_per_K2_per_mol_of_atoms": 1.41, "density_g_per_cm3": 2.22, "volume_Å3_per_atom": 23.38, "magnetic_order": "antiferromagnetic", "kind_of_order_is_decided_in_this_method": true, "net_moment_μB_per_formula_unit": 0.0, "dimensions_of_bonding": 3, "is_polar": false, "nearest_neighbours_Å": {"Mg–Mg": 3.17, "Sc–Sc": 3.18}, "neighbours": {"Sc": "5 Sc (2 at 3.18, 1 at 3.19 and 2 at 3.22 Å) and 7 Mg (2 at 3.21, 2 at 3.22 and 3 at 3.23 Å) [anticuboctahedron]", "Mg1": "9 Mg (2 at 3.17, 3 at 3.20 and 4 at 3.22 Å) and 3 Sc (2 at 3.22 and 1 at 3.23 Å) [anticuboctahedron]", "Mg2": "8 Mg at 3.17 to 3.22 Å and 4 Sc (2 at 3.21 and 2 at 3.23 Å) [anticuboctahedron]"}, "lowest_mixture_of_other_formulas": [{"formula": "ScMg3", "space_group": "P6_3/mmc", "share_of_atoms": 0.667, "formation_energy_eV_per_atom": -0.033, "structure_is_from": "the Materials Project"}, {"formula": "ScMg", "space_group": "Pm-3m", "share_of_atoms": 0.333, "formation_energy_eV_per_atom": -0.039, "structure_is_from": "the Materials Project"}], "energy_above_that_mixture_meV_per_atom": 16}, "structure": {"cell": {"a": 11.746, "b": 3.222, "c": 7.684, "beta": 105.22}, "sites": [["Sc", "4i", 0.1397, 0, 0.0293], ["Mg", "4i", 0.1926, 0, 0.6374], ["Mg", "4i", 0.4726, 0, 0.6943]], "relaxed_in": "r²SCAN", "before_relaxation": {"source": "a calculated one from the Alexandria database", "space_group": "C2/m", "cell": {"a": 11.957, "b": 3.184, "c": 7.651, "beta": 104.82}, "sites": [["Sc", "4i", 0.1379, 0, 0.0256], ["Mg", "4i", 0.195, 0, 0.6425], ["Mg", "4i", 0.4705, 0, 0.6929]]}}, "notes_on_the_results": {"notes": ["Another structure of this formula, one built by analogy in space group I4/mmm, lies 10 meV per atom below the crystal. That structure has a formation energy of −0.029 eV per atom and 23.0 Å³ per atom, and is listed with 3 atoms in its primitive cell. On its own mesh of k-points, that structure's gap is zero in r²SCAN."]}, "run_times": {"relaxation_and_ground_state": ["The learned potential PET-MAD, first guess at the structure, which DFT may not use (6 atoms): 11 s on 4 vCPUs (AMD EPYC).", "r²SCAN single point, 2 runs (6 atoms): 10 s (60 k-points, spin-polarised) and 13 s (375 k-points, light settings) on 4 vCPUs (Intel Xeon).", "r²SCAN single point, 15 runs (spin-polarised): from 8 s (12 atoms, 192 k-points, light settings) to 56 s (24 atoms, 96 k-points, light settings) on 16 vCPUs, summing to 5.1 min.", "r²SCAN relaxation, 2 runs (spin-polarised, 5 steps): 15 s (6 atoms, 288 k-points) and 58 s (12 atoms, 384 k-points) on 16 vCPUs (Intel Xeon).", "r²SCAN single point (6 atoms, 375 k-points, spin-polarised, light settings): 53 s on 16 vCPUs (Intel Xeon).", "r²SCAN single point with band energies (12 atoms, 384 k-points, bands at 261 k-points, spin-polarised): 29 s on 16 vCPUs (AMD EPYC).", "Together these used 2.1 vCPU-hours."]}}